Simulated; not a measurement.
{"title": "HBr splitting its H–Br bond, from starts over GeBr₂ and O, on bare rutile GeO₂(110) (after 2 HBr)", "sort": "a cation's further halogenation", "process": "chemical etching, by neutral molecules or atoms in a vacuum, with no ions, light or solvent", "equation": "*GeBr₂ + HBr(g) → *GeBr₂–Br + H (on 1 O)", "notation": "A star marks an atom that is bound to the rest of the solid, a dot a dangling bond, and (g) one molecule or atom in the gas. A cation is written with every halogen that touches it, shared ones included, and without its other anions, so that isn't its valence.", "surface": "bare rutile GeO₂(110). The surface had already been through *Ge + *O + HBr(g) → *Ge–Br + *O–H. Then came *GeBr + *O + HBr(g) → *GeBr–Br + *O–H. Each earlier step gave the lowest such product that a search found, whatever its barrier. A freer search of one of those steps ended with another bond broken, and the search for this step didn't start from that form, whatever its energy.", "molecules": ["HBr, hydrogen bromide"], "series": [{"series": "A molecule parts over two of the surface's atoms (the etchant: HBr; the proton's relay: none; the earlier steps: 2 × HBr on one cation; the atoms to which its halves are drawn: a cation and O)", "what_changes": "the surface and its site", "here": "bare rutile GeO₂(110); Ge and O"}, {"series": "A molecule parts over two of the surface's atoms (the etchant: HBr; the proton's relay: none; the surface: bare rutile GeO₂(110); the atoms to which its halves are drawn: Ge and O; the earlier steps' gas: HBr)", "what_changes": "the number of earlier steps on that atom", "here": "2"}, {"series": "A molecule parts over two of the surface's atoms (the etchant: HX; the proton's relay: none; the surface: bare rutile GeO₂(110); the earlier steps: 2 × HX on one Ge; the atoms to which its halves are drawn: Ge and O)", "what_changes": "the halogen X", "here": "Br"}], "method": {"slab": "The slab was cut from the bulk crystal, with 4 trilayers, of which the lowest 2 are held. Its back is bare and relaxed. For this record DFT relaxed all but the 72 held atoms of the slab's 148 (Ge₄₈H₂O₉₆Br₂), in a periodic cell of 10.62 by 10.62 Å at 72° (1.07 nm²) that is 27.5 Å high. The cell's sides and the held atoms' places were set beforehand, with our DFT code, another plane-wave PAW code.", "dft": "Plane-wave PAW DFT in VASP 6.6.1, with a cutoff of 500 eV, the Γ point alone, Gaussian smearing of 0.01 eV and a dipole correction. Each gas is one molecule in a box, at the same cutoff. The PAW datasets are VASP's Br_GW, Ge_d, H_GW and O_GW_new, whose projectors are applied in real space on slabs. Structures were converged on r²SCAN+rVV10's own forces, to 0.03 eV/Å unless a doubt says otherwise, by our optimiser, in which a learned potential only chooses the next point. Each energy is then a single point from a fresh start, with its total moment held at a whole number. Where a closed shell on a slab had orbitals that polarise easily, or a narrow gap, a start with opposed moments was tried too, and a triplet if that won, if the gap was narrow or, in r²SCAN+rVV10, if one atom had filled and empty levels close together. A molecule with a small gap was tried at other total moments. Other methods began from r²SCAN+rVV10's moments, and on a slab kept an open shell's total. The lowest state is given, and that search can miss a lower one. The values in HSE06-D3(BJ), rev-vdW-DF2 and RPBE are such single points on r²SCAN+rVV10's structures, and not those methods' own minima or saddles. RPBE has no dispersion term, so can put a state that dispersion binds, as it does a large adsorbed molecule, far too high. Short launches in RPBE start each run, seed its spins, and print the charges of r²SCAN+rVV10's orbitals, which they then hold still. Their energies and forces, of which VASP can warn, aren't used. HSE06's exact exchange is on VASP's coarser grid (PRECFOCK = Fast), which by an estimate puts about 1% of such cases off by 0.02 to 0.05 eV, or over 10% of a small value.", "search": "Paths were searched with the potential PET-MAD (PET-MAD-S 1.6, learned from r²SCAN without spin), with D3(BJ) added. From 6 choices of reacting atoms it relaxed 99 poses with the bonds half made, tried to climb from 8 of them to saddles, and drove the bonds from 10 other starts, and found 3 paths, repeats included. The choices were of these sorts: over two bonded atoms; over two atoms that aren't bonded. One of the lowest paths was then tried in DFT. Each saddle has a negative curvature in DFT, and was followed down on both sides. A lower path, or another reaction altogether, may exist. Any barrier between the gas and the path's start wasn't searched for in DFT. Beside those counts, a second search from 34 new starts, with another learned potential, offered DFT no further path.", "zero_point_terms": "They are harmonic, from the vibrations of 10 atoms at and around the reacting bonds, with all the others held. DFT's are from central differences of 0.03 Å, which soften the turning of an X–H, so that a free H₂'s or HF's reads up to about 200i cm⁻¹. "}, "known_errors": ["This sort of step hasn't been checked against measurements. Where 17 saddles from the same search were set against experiments, mostly for small molecules on silicon and metals, r²SCAN+rVV10's energy from the gas was off by 0.38 eV on average (70% of their mean size), and too low in 16. These checks, and any counts of repeated searches, are from calculations in our DFT code, another code. The quickest 26 of 28 steps that were searched afresh in both codes had the same sort of outcome, though in one a search found only a part of the path. Their r²SCAN+rVV10 barriers and other energies differed by a mean 0.018 eV (under 2%), and by at most 0.05 eV but for two reaction energies (0.13 and 0.28 eV), whose searches probably found different products. The other 2 weren't compared.", "In a random 44 steps with a whole barrier, a harder search from another seed moved that by a mean 0.04 eV (3%), and lowered no highest saddle by over 0.05 eV, but in two it found only a barrier 0.3 or 0.5 eV (5 or 48%) higher. Of eight with a partial or stray path, it lowered one by 1.05 eV (75% of those barriers' mean). Of 11 with no barrier, it gave a saddle in one. ", "Energies are electronic ones, extrapolated to no smearing, with no zero-point, thermal or entropy terms and no spin–orbit coupling. They hold for this slab and coverage, and the slab's size wasn't varied for this case.", "A surface that earlier steps prepared may not be in its lowest form. "], "doubts": ["Binding on this face changes with the number of layers. On the bare slab, split water is bound about 0.1 eV (7%) more weakly than with five or six.", "Some of these results are doubtful; see the notes after them."], "reacting_bonds": {"mechanism_searched": "The molecule's Br goes to Ge. Its H is drawn towards O, but may end elsewhere.", "site_and_mechanism": "over two bonded atoms", "bonds_to_form": ["Ge115–Br149"], "bonds_to_break": ["Br149–H150"], "pairs_that_the_search_drew_together": ["O142–H150"], "bonds_free_to_break_or_stay": ["Ge115–O142"]}, "outcome": "One saddle was found on the path. The reacting atom loses a halogen on the way, so the path doesn't end in the named product.", "values": [{"quantity": "barrier, on a path to another product", "definition": "The energy of the saddle less that of the path's start.", "eV": {"r²SCAN+rVV10": 1.08, "HSE06-D3(BJ)": 1.14, "rev-vdW-DF2": 0.94, "RPBE": 0.85}, "agreement": "The slab's 3 methods with dispersion span 0.20 eV, or 19% of r²SCAN+rVV10's value.", "zero_point_term_to_add_eV": {"r²SCAN+rVV10": -0.04}}, {"quantity": "saddle's energy from the gas, on a path to another product", "definition": "The energy of the saddle less that of the reactants apart. It's negative where the saddle lies below the gas's level.", "eV": {"r²SCAN+rVV10": 0.55, "HSE06-D3(BJ)": 0.58, "rev-vdW-DF2": 0.45, "RPBE": 0.92}, "agreement": "The slab's 3 methods with dispersion agree on the sign, and span 0.13 eV, or 24% of r²SCAN+rVV10's value. RPBE, without dispersion, has the same sign as r²SCAN+rVV10.", "zero_point_term_to_add_eV": {"r²SCAN+rVV10": 0.01}}, {"quantity": "reverse barrier, with further reactions", "definition": "The energy of the saddle less that of the path's end. It isn't that of the equation as written, since other bonds have changed too (in the path's end, Ge115–Br147 parted).", "eV": {"r²SCAN+rVV10": 0.34, "HSE06-D3(BJ)": 0.43, "rev-vdW-DF2": 0.26, "RPBE": 0.21}, "agreement": "The slab's 3 methods with dispersion span 0.17 eV, or 50% of r²SCAN+rVV10's value.", "zero_point_term_to_add_eV": {"r²SCAN+rVV10": -0.13}}, {"quantity": "largest rise, on a path to another product", "definition": "Each method's own largest rise from one state to a later one, between the reactants and the products, among the states that it calculated. In r²SCAN+rVV10 it's from the path's start to the saddle.", "eV": {"r²SCAN+rVV10": 1.08, "HSE06-D3(BJ)": 1.14, "rev-vdW-DF2": 0.94, "RPBE": 0.92}, "agreement": "The slab's 3 methods with dispersion span 0.20 eV, or 19% of r²SCAN+rVV10's value.", "zero_point_term_to_add_eV": {"r²SCAN+rVV10": -0.04}}, {"quantity": "adsorption energy", "definition": "The energy of the path's start less that of the reactants apart. It's negative where the gas binds, before it reacts. Only places near the reacting sites were searched.", "eV": {"r²SCAN+rVV10": -0.54, "HSE06-D3(BJ)": -0.56, "rev-vdW-DF2": -0.49, "RPBE": 0.07}, "agreement": "The slab's 3 methods with dispersion agree on the sign, and span 0.07 eV, or 13% of r²SCAN+rVV10's value. RPBE, without dispersion, has the opposite sign to r²SCAN+rVV10.", "zero_point_term_to_add_eV": {"r²SCAN+rVV10": 0.04}}, {"quantity": "reaction energy, with further reactions", "definition": "The energy of the path's end less that of the reactants apart. It's negative where the step releases energy. The product is the minimum in which this path ends, and may not be the lowest. It isn't that of the equation as written, since other bonds have changed too (in the path's end, Ge115–Br147 parted).", "eV": {"r²SCAN+rVV10": 0.2, "HSE06-D3(BJ)": 0.15, "rev-vdW-DF2": 0.19, "RPBE": 0.71}, "agreement": "The slab's 3 methods with dispersion agree on the sign, and span 0.05 eV, or 25% of r²SCAN+rVV10's value. RPBE, without dispersion, has the same sign as r²SCAN+rVV10.", "zero_point_term_to_add_eV": {"r²SCAN+rVV10": 0.14}}, {"quantity": "reaction energy to the lowest product found", "definition": "The energy of the same bond's splitting, to the lowest product of a separate search over sites and conformers, which a learned potential proposed and DFT relaxed. No path to that product was calculated. This case's series take this value. Its route or site: over two bonded atoms. In it Ge115 is bonded to O142, O132, Br149, Br145 and Br147; O127 is bonded to H150, Ge116 and Ge124; Br149 is bonded to Ge115; H150 is bonded to O127. The lowest product also has Ge115–O127 parted, which its energy includes. In the lowest product H150 lies 2.8 Å under Ge115, where it may not get directly from the gas.", "eV": {"r²SCAN+rVV10": -1.32, "HSE06-D3(BJ)": -1.4, "rev-vdW-DF2": -1.2, "RPBE": -0.79}, "agreement": "The slab's 3 methods with dispersion agree on the sign, and span 0.20 eV, or 15% of r²SCAN+rVV10's value. RPBE, without dispersion, has the same sign as r²SCAN+rVV10."}], "states": {"about": "All of these are r²SCAN+rVV10's, unless a key names another method. An atom's number is its place in the cell, and a bonded neighbour is any atom within about 1.3 times the sum of the covalent radii, which at a saddle can be a mere contact. Energies count from the surface before the step, with any arriving gas far away. An imaginary wavenumber is from DFT's curvature along a direction that the optimiser's model gave, so its size is roughly a lower limit. Stiff vibrations are the harmonic ones above 1300 cm⁻¹, of the atoms around the reacting bonds alone. A slab's gap and edges are those of the whole thin slab at its k-points, surface states and underside included, so they aren't the material's own. Where a molecule has no bound empty level, its LUMO is a state of its box. The dipole is the whole cell's, and is positive where its positive end is on top. Bader's charges are from VASP's smooth valence density, in basins that critic2 found, and in tests lay up to 0.23 e from those of our DFT code (about 6% of Si's, and 10% of H's). ", "in_order": [{"state": "the surface before the step", "is": "a minimum", "lengths_Å": {"Ge115–O142": 1.85}, "bonded_neighbours_Å": {"Ge115": "O142 1.85, O132 1.86, O127 1.87, Br145 2.30, Br147 2.71", "O142": "Ge115 1.85, Ge123 1.96, Ge124 1.97"}, "bader_charges_e": {"Ge115": 2.07, "O142": -1.23}, "gap_eV": {"r²SCAN+rVV10": 2.22, "HSE06-D3(BJ)": 3.37}, "band_edges_from_the_vacuum_eV": {"r²SCAN+rVV10": {"highest_filled": -7.39, "lowest_empty": -5.17}, "HSE06-D3(BJ)": {"highest_filled": -8.19, "lowest_empty": -4.82}}, "dipole_e_Å": 0.5}, {"state": "the arriving gas", "is": "a molecule of HBr", "lengths_Å": {"Br149–H150": 1.42}, "stiff_vibrations_per_cm": [2650], "bonded_neighbours_Å": {"Br149": "H150 1.42", "H150": "Br149 1.42"}, "bader_charges_e": {"Br149": -0.13, "H150": 0.13}, "homo_lumo_gap_eV": {"r²SCAN+rVV10": 6.77, "HSE06-D3(BJ)": 7.31}}, {"state": "the path's start", "is": "a minimum", "energy_eV": -0.54, "lengths_Å": {"Ge115–Br149": 5.17, "Br149–H150": 1.44, "O142–H150": 2.11, "Ge115–O142": 1.86}, "stiff_vibrations_per_cm": [2437], "bonded_neighbours_Å": {"Ge115": "O142 1.86, O132 1.86, O127 1.88, Br145 2.31, Br147 2.65", "O142": "Ge115 1.86, Ge123 1.98, Ge124 1.99", "Br149": "H150 1.44", "H150": "Br149 1.44"}, "bader_charges_e": {"Ge115": 2.06, "O142": -1.25, "Br149": -0.15, "H150": 0.23, "sum over the atoms from the gas": 0.08}, "gap_eV": {"r²SCAN+rVV10": 2.25, "HSE06-D3(BJ)": 3.48}, "dipole_e_Å": 0.61}, {"state": "the saddle", "is": "a saddle", "energy_eV": 0.55, "lengths_Å": {"Ge115–Br149": 2.97, "Br149–H150": 1.74, "O142–H150": 1.14, "Ge115–O142": 1.96}, "angles_deg": {"H150–Br149–Ge115": 53, "O142–Ge115–Br149": 64}, "imaginary_wavenumber_per_cm": 275, "stiff_vibrations_per_cm": [1428], "bonded_neighbours_Å": {"Ge115": "O132 1.88, O142 1.96, O127 1.96, Br145 2.33, Br147 2.70", "O142": "H150 1.14, Ge115 1.96, Ge124 1.99, Ge123 2.03", "Br149": "H150 1.74", "H150": "O142 1.14, Br149 1.74"}, "bader_charges_e": {"Ge115": 1.96, "O142": -1.26, "Br149": -0.49, "H150": 0.54, "sum over the atoms from the gas": 0.05}, "gap_eV": {"r²SCAN+rVV10": 1.5, "HSE06-D3(BJ)": 2.34}, "dipole_e_Å": 0.19}, {"state": "the path's end", "is": "a minimum", "energy_eV": 0.2, "lengths_Å": {"Ge115–Br149": 2.41, "Br149–H150": 2.26, "O142–H150": 0.98, "Ge115–O142": 2.18}, "stiff_vibrations_per_cm": [3489], "bonded_neighbours_Å": {"Ge115": "O132 1.85, O127 1.90, O142 2.18, Br145 2.35, Br149 2.41", "O142": "H150 0.98, Ge124 1.94, Ge123 2.00, Ge115 2.18", "Br149": "Ge115 2.41", "H150": "O142 0.98"}, "bader_charges_e": {"Ge115": 1.96, "O142": -1.33, "Br149": -0.38, "H150": 0.68, "sum over the atoms from the gas": 0.31}, "gap_eV": {"r²SCAN+rVV10": 1.71, "HSE06-D3(BJ)": 2.65}, "dipole_e_Å": 0.47}]}, "structures": {"about": "Positions in Å of the reacting groups and the atoms that hold them, with the vacuum along +z. The minima and saddles are r²SCAN+rVV10's. The slab is periodic in its plane, so two bonded atoms may be printed a cell apart.", "the path's start": "Ge115 8.14 3.36 17.97; Ge123 5.73 4.21 16.69; Ge124 8.20 5.97 16.73; O127 9.25 4.36 16.83; O132 6.98 2.73 16.65; O142 7.08 4.88 17.97; Br145 9.57 3.46 19.79; Br147 6.96 1.28 19.12; Br149 5.27 7.37 19.50; H150 6.10 6.22 19.27", "the saddle": "Ge115 8.11 3.30 18.20; Ge123 5.72 4.18 16.66; Ge124 8.24 5.96 16.74; O127 9.24 4.35 16.98; O132 7.00 2.74 16.79; O142 7.06 4.94 17.98; Br145 9.91 2.88 19.63; Br147 6.88 1.08 19.12; Br149 6.87 4.38 20.68; H150 6.80 5.08 19.09", "the path's end": "Ge115 8.20 3.34 18.34; Ge123 5.74 4.16 16.69; Ge124 8.24 5.98 16.72; O127 9.25 4.36 17.15; O132 7.04 2.74 17.03; O142 6.99 5.10 17.92; Br145 9.95 2.40 19.60; Br147 6.61 0.65 19.15; Br149 7.17 3.93 20.44; H150 6.73 5.43 18.81"}, "notes_on_the_results": {"doubts": ["By the path's end, Ge115–Br147 parted too. The search didn't ask for that, and the energies include it."]}, "run_times": ["search for the lowest product with the learned potential PET-MAD and D3(BJ), 4 runs (146 to 150 atoms): 521 to 710 s each on 16 vCPUs (AMD EPYC).", "r²SCAN+rVV10 relaxation in VASP, with the learned potential PET-MAD choosing the steps, 10 runs (144 to 150 atoms): 622 to 1,325 s each on 32 vCPUs (AMD EPYC, Intel Xeon).", "r²SCAN+rVV10 single point in VASP, after a rough start in RPBE, 13 runs (144 to 150 atoms): 521 to 4,622 s each on 32 vCPUs (AMD EPYC, Intel Xeon).", "r²SCAN+rVV10 relaxation of a molecule in VASP, with the learned potential PET-MAD choosing the steps (2 atoms): 61 s on 8 vCPUs (AMD EPYC).", "r²SCAN+rVV10 single point of a molecule in VASP, after a rough start in RPBE (2 atoms): 95 s on 8 vCPUs (AMD EPYC).", "relaxations with the learned potential PET-MAD and D3(BJ) (148 atoms): 389 s on 8 vCPUs (AMD EPYC).", "search for the step's paths with the learned potential PET-MAD and D3(BJ) (150 atoms): 2,736 s on 16 vCPUs (Intel Xeon).", "starts for a second search with the learned potential PET-MAD and D3(BJ) (150 atoms): 549 s on 8 vCPUs (AMD EPYC).", "searches for saddles and their ends with a learned potential, and not DFT (150 atoms): 164 s on one shared H100.", "r²SCAN+rVV10 search for saddles and their ends in VASP, with the learned potential PET-MAD choosing the steps (150 atoms): 8,057 s on 32 vCPUs (AMD EPYC).", "rev-vdW-DF2 single point in VASP, after a rough start in RPBE, 5 runs (148 to 150 atoms): 1,374 to 2,036 s each on 16 vCPUs (AMD EPYC).", "RPBE single point in VASP, after a rough start in RPBE, 5 runs (148 to 150 atoms): 1,122 to 1,266 s each on 16 vCPUs (AMD EPYC, Intel Xeon).", "HSE06-D3(BJ) single point in VASP, after a rough start in RPBE, 5 runs (148 to 150 atoms): 3,569 to 5,032 s each on 32 vCPUs (AMD EPYC, Intel Xeon).", "rev-vdW-DF2 single point of a molecule in VASP, after a rough start in RPBE (2 atoms): 32 s on 8 vCPUs (AMD EPYC).", "RPBE single point of a molecule in VASP, after a rough start in RPBE (2 atoms): 15 s on 8 vCPUs (AMD EPYC).", "HSE06-D3(BJ) single point of a molecule in VASP, after a rough start in RPBE (2 atoms): 23 s on 8 vCPUs (AMD EPYC).", "r²SCAN+rVV10 force constants by finite differences in VASP, 4 runs (148 to 150 atoms): 9,669 to 20,841 s each on 32 vCPUs (AMD EPYC, Intel Xeon).", "r²SCAN+rVV10 force constants by finite differences in VASP (2 atoms): 238 s on 8 vCPUs (AMD EPYC)."]}